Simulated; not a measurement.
{"formula": "KLaSi(CN2)4", "space_group": "P2_12_12", "property": "electric field gradients and quadrupole couplings", "method": {"name": "r²SCAN", "program": "dft", "known_error": "In our tests on 74 crystals, 83 quadrupole couplings of various elements lay typically 10% from the measured ones, and within 25% four times in five, though small ones can be far off."}, "notes": ["The gradients are for atoms at rest. Vzz is the tensor's principal value of largest size. A coupling is the size of eQVzz/h, for the isotope's tabulated quadrupole moment Q (Stone, IAEA, INDC(NDS)-0833, 2021). A site's number counts its element's sites in the structure's order.", "The remaining notes are on the crystal's structure and ground state.", "The gap in r²SCAN is typically 20 to 30% too narrow, by our tests."], "caution": "Some of these results are doubtful; see the notes after them.", "structure": {"cell": {"a": 7.581, "b": 9.511, "c": 6.901}, "sites": [["K", "2a", 0, 0, 0.0812], ["La", "2b", 0, 0.5, 0.7409], ["Si", "2b", 0, 0.5, 0.2473], ["C", "4c", 0.1709, 0.2707, 0.3643], ["C", "4c", 0.2141, 0.7, 0.1258], ["N", "4c", 0.0999, 0.3873, 0.4059], ["N", "4c", 0.1365, 0.5858, 0.0873], ["N", "4c", 0.2106, 0.3073, 0.8462], ["N", "4c", 0.2364, 0.1604, 0.3291]], "relaxed_in": "r²SCAN", "starting_structure": "a calculated one from the Materials Project"}, "values": {"sites": {"K": {"Vzz_1e21_V_per_m2": -2.14, "asymmetry": 0.47, "isotope": "39K", "quadrupole_coupling_size_MHz": 3.12, "highest_NQR_line_MHz": 1.61}, "La": {"Vzz_1e21_V_per_m2": -4.68, "asymmetry": 0.65, "isotope": "139La", "quadrupole_coupling_size_MHz": 23.3, "highest_NQR_line_MHz": 4.77}, "Si": {"Vzz_1e21_V_per_m2": -1.07, "asymmetry": 0.37}, "C1": {"Vzz_1e21_V_per_m2": -3.62, "asymmetry": 0.07}, "C2": {"Vzz_1e21_V_per_m2": -3.64, "asymmetry": 0.04}, "N1": {"Vzz_1e21_V_per_m2": 5.04, "asymmetry": 0.34, "Vzz_axis": "at 13° to its shortest bond (to C)", "isotope": "14N", "quadrupole_coupling_size_MHz": 2.49, "highest_NQR_line_MHz": 2.08}, "N2": {"Vzz_1e21_V_per_m2": 4.83, "asymmetry": 0.27, "Vzz_axis": "at 13° to its shortest bond (to C)", "isotope": "14N", "quadrupole_coupling_size_MHz": 2.39, "highest_NQR_line_MHz": 1.95}, "N3": {"Vzz_1e21_V_per_m2": -1.57, "asymmetry": 0.97, "Vzz_axis": "towards a neighbouring C", "isotope": "14N", "quadrupole_coupling_size_MHz": 0.775, "highest_NQR_line_MHz": 0.768}, "N4": {"Vzz_1e21_V_per_m2": 1.52, "asymmetry": 0.97, "Vzz_axis": "at 89° to its shortest bond (to C)", "isotope": "14N", "quadrupole_coupling_size_MHz": 0.753, "highest_NQR_line_MHz": 0.747}}}, "ground_state": {"method": "r²SCAN", "program": "dft", "energy_above_hull_meV_per_atom": 27, "magnetic_order": "none"}, "notes_on_the_results": {"notes": ["By Löwdin's projections, N1's p orbital along the axis of Vzz holds 1.27 electrons, and the two across it 1.52 each on average; N2's p orbital along the axis of Vzz holds 1.27 electrons, and the two across it 1.52 each on average; N3's p orbital along the axis of Vzz holds 1.39 electrons, and the two across it 1.32 each on average. These counts move charge from anions to cations, so they compare only between sites with like neighbours, and to about 0.03 electron. In our tests such counts followed large changes of a gradient, but not always those of about 10%.", "Where the asymmetry is near 1, Vzz's sign and axis say little."]}, "run_times": {"this_property": ["r²SCAN single point with electric field gradients (30 atoms, 72 k-points): 16 s on 16 vCPUs (AMD EPYC).", "r²SCAN single point (30 atoms, 72 k-points): 34 s on 16 vCPUs (AMD EPYC).", "Together these used 13 vCPU-minutes."]}}